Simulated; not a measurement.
{"formula": "La2AgCuO2Se2", "space_group": "P-4m2", "property": "electronic permittivity and Born charges", "method": {"name": "HSE06 perturbation theory, with the ions held, on the structure from r²SCAN", "program": "dft", "known_error": "In our tests of HSE06 on 19 crystals without moments, the electronic permittivity was typically 2% from the measured one, and at worst 35% too low."}, "notes": ["The indices and the reflectance, at normal incidence, hold well below the gap and above the vibrations, and the polarisability is by Clausius and Mossotti's relation. A single permittivity is a mean over directions, and the single index and the reflectance follow from the mean electronic permittivity. The principal indices are listed lowest first, and the birefringence is their spread.", "Tensors have x along a and y in the plane of a and b, and a Born tensor is that of the atom at its site's listed position, with a row for each direction of the field. An element's sites are numbered in the structure's order.", "The structure's stability wasn't tested in HSE06.", "The remaining notes are on the crystal's structure and ground state.", "r²SCAN binds monovalent Cu in oxides too weakly against divalent Cu and the metal, by about 0.1 eV for each Cu atom in our test against measurement. So it makes Cu₂O unstable against CuO and Cu, though the real one is stable.", "r²SCAN puts Cu's and Ag's filled d levels too high, so such a compound's gap is typically 0.6 to 1.1 eV too narrow, and can close."], "structure": {"cell": {"a": 4.096, "c": 9.142}, "sites": [["Ag", "1a", 0, 0, 0], ["La", "2g", 0, 0.5, 0.3664], ["Cu", "1b", 0.5, 0.5, 0], ["O", "1c", 0.5, 0.5, 0.5], ["O", "1d", 0, 0, 0.5], ["Se", "2g", 0, 0.5, 0.8163]], "relaxed_in": "r²SCAN", "starting_structure": "a calculated one from the Open Quantum Materials Database"}, "values": {"electronic_permittivity": 6.37, "refractive_index": 2.52, "principal_refractive_indices": [2.444, 2.564, 2.564], "birefringence": 0.12, "reflectance_below_the_gap": 0.187, "electronic_polarisability_Å3_per_formula_unit": 23.5, "electronic_permittivity_tensor": [[6.58, 0, 0], [0, 6.58, 0], [0, 0, 5.97]], "born_charges_e": [{"site": "Ag", "mean": 0.9, "tensor": [[1.01, 0, 0], [0, 1.01, 0], [0, 0, 0.67]]}, {"site": "La", "mean": 4.6, "tensor": [[4.57, 0, 0], [0, 4.58, 0], [0, 0, 4.67]]}, {"site": "Cu", "mean": 1.0, "tensor": [[1.12, 0, 0], [0, 1.12, 0], [0, 0, 0.76]]}, {"site": "O1", "mean": -3.23, "tensor": [[-3.11, 0, 0], [0, -3.11, 0], [0, 0, -3.46]]}, {"site": "O2", "mean": -3.23, "tensor": [[-3.11, 0, 0], [0, -3.11, 0], [0, 0, -3.47]]}, {"site": "Se", "mean": -2.32, "tensor": [[-2.58, 0, 0], [0, -2.47, 0], [0, 0, -1.92]]}]}, "ground_state": {"method": "r²SCAN", "program": "dft", "energy_above_hull_meV_per_atom": 29, "magnetic_order": "none"}, "run_times": {"this_property": ["HSE06 single point (8 atoms, 32 k-points): 10 s on 16 vCPUs (AMD EPYC).", "HSE06 DFPT permittivity and Born charges with their ground state (8 atoms, 32 k-points, 128-point k-mesh for the field's response in a reduced basis, 864-point k-mesh for the sum of the electric susceptibility, 18-point k-mesh for the exact exchange in that response): 8.3 min on 32 vCPUs (AMD EPYC).", "Together these used 4.5 vCPU-hours."]}}